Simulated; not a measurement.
{"material": "amorphous Zr₇₀Y₂₂La₈ oxide", "family": "amorphous high-κ oxides", "design": {"base": "Zr", "second": "Y", "second_percent": 22, "third": "La", "third_percent": 8, "fourth": null, "fourth_percent": 0, "nitrogen": 0}, "nominal_atomic_percent": {"La": 2.81, "O": 64.91, "Y": 7.72, "Zr": 24.56}, "method": "One cell of this glass, which learned potentials quenched from the melt and DFT then relaxed. One cell's values scatter about the glass's. Springs kept the hot anions from pairing. So fast a quench leaves more disorder than a real glass has, and the composition may really crystallise or unmix. VASP then calculated the cells in r²SCAN+rVV10 at one k-point, without spin. A cell counts as relaxed if no force is over 0.15 eV/Å. A learned potential proposes how the ions follow a strain or a field, and directions in which it slides are pinned. That can leave one cell's modulus a fifth too high. The moduli are Voigt's averages, an upper bound. Neighbours are counted within 1.32 times the cation's usual distance to its three nearest anions, and their means are over the cations. The mean bond length averages each kind of bond's median. The formation energy is from the elements' crystals and molecules, whose runs had their own cutoff and k-meshes, with no correction. The electrons' responses are plain r²SCAN's. The spectrum is of independent electrons on a finer mesh, with the empty bands raised by HSE06's shift. Tauc's line is fitted where α is 30,000 to 200,000 per cm, and no gap is given where it ends well below the cells' lowest transitions. The index is at 633 nm, from ε∞ in a finite field, with that spectrum's dispersion.", "check_against_measurements": {"summary": "Against measurements on dense films and bulk glasses of oxides and oxynitrides, this method's mean error, and its root-mean-square error in a change, were: density 1% low and 5% (45 cases); Young's modulus 18% low and 21% (29 cases); index 1% high and 3% (34 cases); dielectric constant κ 3% low and 37% (76 cases); Tauc gap 13% low and 23% (31 cases, and 1 with no value). Over amorphous materials of all sorts, they were 1% high and 2% for 50 bond lengths, and 1% high and 13% for 53 coordination numbers. No formation energy or thermal conductivity was compared.", "properties": {"density": {"bar": "met", "least_change_taken_as_resolved": "12%"}, "Young's modulus": {"bar": "missed, with an error in a change of 21% (23% among films), against a bar of 11% and 64% for predicting no change", "least_change_taken_as_resolved": "26%"}, "refractive index": {"bar": "missed, with an error in a change of 4.1% among films, against a bar of 3.5% and 19% for predicting no change", "least_change_taken_as_resolved": "7%"}, "dielectric constant κ": {"bar": "missed, with an error in a change of 37% (45% among films), against a bar of 15% and 90% for predicting no change", "least_change_taken_as_resolved": "57%"}, "Tauc gap": {"bar": "missed, with an error in a change of 23%, against a bar of 9% and 39% for predicting no change", "least_change_taken_as_resolved": "26%"}, "mean bond length": {"bar": "missed, with an error in a change of 2.7% among films, against a bar of 2% and 22% for predicting no change", "least_change_taken_as_resolved": "4%"}, "mean coordination number": {"bar": "missed, with an error in a change of 13% (15% among films), against a bar of 10% and 69% for predicting no change", "least_change_taken_as_resolved": "17%"}}}, "known_limit": "In the comparison with measurements, five of nine films with much La or Zr had a calculated κ of 1.6 to 1.8 times the measured one, though two of LaLuO₃ had a third too little. So a rise in κ that comes from adding either may not be real.", "atoms_in_the_cell": {"La": 3, "O": 63, "Y": 7, "Zr": 24}, "density_g_per_cm3": 5.659, "youngs_modulus_gpa": 113.789, "mean_coordination": 6.794, "mean_bond_length_angstrom": 2.23, "formation_energy_ev_per_atom": -3.719, "static_dielectric_constant": 27.13, "refractive_index": 2.162, "tauc_gap_ev": 5.04, "bulk_modulus_gpa": 109.367, "shear_modulus_gpa": 42.888, "electronic_dielectric_constant": 4.519, "hse06_gap_between_levels_at_gamma_ev": 4.67, "failures": [], "structure_from_the_learned_potential": {"cubic_cell_side_angstrom": 10.823, "positions_angstrom": {"La": [[10.763, 6.103, 2.297], [1.044, 10.772, 9.678], [7.283, 3.105, 7.405]], "O": [[7.266, 3.89, 5.256], [1.781, 1.937, 3.164], [4.564, 2.74, 7.679], [7.41, 6.548, 4.831], [6.97, 1.324, 9.232], [0.683, 2.124, 8.038], [4.287, 2.446, 10.495], [9.941, 10.449, 8.118], [5.339, 8.09, 5.822], [8.557, 5.753, 0.57], [4.017, 8.402, 1.221], [7.866, 9.813, 10.022], [2.573, 1.86, 5.665], [5.389, 6.783, 3.219], [4.767, 3.17, 4.691], [0.689, 9.854, 3.097], [7.139, 4.309, 9.485], [8.665, 1.936, 3.069], [3.609, 5.596, 4.454], [8.473, 1.205, 6.81], [2.22, 7.359, 3.167], [5.636, 9.24, 3.521], [2.69, 4.597, 8.996], [7.024, 2.651, 0.983], [3.224, 0.307, 8.428], [0.825, 10.317, 6.11], [9.981, 3.4, 5.674], [9.197, 4.721, 3.382], [5.326, 10.503, 10.721], [6.206, 0.978, 4.634], [10.637, 1.106, 4.537], [6.877, 0.288, 2.044], [2.601, 7.937, 5.77], [1.593, 2.165, 10.544], [4.021, 10.373, 5.579], [9.617, 7.679, 9.353], [3.178, 3.914, 2.17], [5.63, 5.484, 6.826], [1.541, 8.792, 8.506], [5.224, 5.66, 0.262], [8.429, 5.768, 7.263], [6.016, 0.546, 7.09], [3.194, 9.825, 3.275], [9.395, 1.924, 10.238], [10.789, 3.674, 1.602], [4.6, 1.485, 2.396], [1.04, 4.632, 3.949], [2.249, 4.326, 6.247], [6.25, 4.323, 2.736], [2.7, 10.803, 0.931], [9.413, 10.588, 1.018], [7.056, 8.177, 1.108], [6.828, 6.841, 9.076], [7.972, 9.408, 4.268], [10.476, 6.731, 4.95], [0.448, 8.879, 0.352], [7.964, 8.942, 6.74], [1.809, 6.568, 0.74], [9.265, 8.033, 2.347], [3.868, 7.195, 8.951], [5.816, 9.116, 8.2], [10.578, 4.949, 9.502], [0.803, 6.504, 7.282]], "Y": [[1.629, 6.642, 9.345], [4.835, 5.18, 8.932], [9.417, 10.558, 3.171], [5.559, 8.236, 10.261], [3.669, 6.005, 1.814], [10.647, 8.516, 7.126], [3.561, 9.029, 7.491]], "Zr": [[10.347, 2.986, 3.566], [10.765, 3.237, 10.524], [4.87, 10.36, 1.892], [5.715, 5.157, 4.656], [6.744, 7.23, 7.113], [1.581, 6.167, 5.486], [4.885, 1.05, 9.281], [9.139, 8.666, 0.365], [2.976, 2.115, 1.233], [6.364, 9.918, 5.403], [2.758, 3.547, 4.213], [6.591, 2.251, 3.049], [7.247, 7.879, 3.091], [9.048, 5.235, 5.3], [2.438, 3.104, 7.754], [8.769, 5.863, 9.306], [7.822, 0.882, 0.285], [1.978, 8.887, 1.69], [6.894, 4.631, 0.756], [3.929, 8.083, 4.213], [1.797, 0.123, 4.402], [4.607, 1.479, 5.909], [7.774, 10.466, 8.128], [10.429, 1.201, 6.604]]}}, "structure_relaxed_by_dft": {"cubic_cell_side_angstrom": 10.752, "positions_angstrom": {"La": [[0.026, 6.104, 2.22], [0.875, 0.101, 9.66], [7.264, 3.115, 7.277]], "O": [[7.199, 3.759, 5.054], [1.796, 1.905, 3.194], [4.633, 2.864, 7.674], [7.346, 6.465, 4.783], [7.049, 1.364, 9.243], [0.559, 2.179, 8.017], [4.414, 2.573, 10.494], [9.819, 10.448, 8.119], [5.275, 7.966, 5.729], [8.499, 5.94, 0.532], [3.898, 8.353, 1.139], [7.761, 9.767, 10.024], [2.516, 1.842, 5.698], [5.302, 6.705, 3.157], [4.684, 3.167, 4.711], [0.687, 9.728, 3.173], [7.195, 4.284, 9.443], [8.659, 1.84, 2.971], [3.528, 5.624, 4.534], [8.353, 1.126, 6.681], [2.197, 7.282, 2.965], [5.569, 9.165, 3.52], [2.642, 4.588, 8.917], [7.141, 2.678, 1.001], [3.214, 0.629, 8.252], [0.819, 10.269, 6.151], [9.863, 3.318, 5.641], [9.132, 4.652, 3.255], [5.095, 10.405, 10.55], [6.096, 0.966, 4.617], [10.568, 1.054, 4.489], [6.929, 0.232, 1.96], [2.512, 7.952, 5.691], [1.83, 2.298, 10.287], [3.992, 10.317, 5.599], [9.489, 7.697, 9.212], [3.241, 3.853, 2.292], [5.627, 5.38, 6.74], [1.497, 8.883, 8.581], [5.226, 5.651, 0.204], [8.36, 5.626, 7.147], [5.97, 0.632, 7.133], [3.208, 9.816, 3.25], [9.664, 1.909, 10.287], [0.084, 3.576, 1.6], [4.656, 1.442, 2.299], [0.976, 4.611, 3.987], [2.182, 4.261, 6.291], [6.154, 4.281, 2.675], [2.457, 0.08, 0.902], [9.558, 10.374, 0.932], [6.886, 8.177, 1.133], [6.746, 6.799, 8.953], [7.857, 9.371, 4.31], [10.38, 6.695, 4.999], [0.444, 8.226, 0.534], [8.028, 8.802, 6.743], [1.733, 5.735, 0.625], [9.118, 8.004, 2.415], [3.795, 7.202, 8.867], [5.8, 9.07, 7.977], [10.481, 4.989, 9.344], [0.818, 6.552, 7.328]], "Y": [[1.557, 6.673, 9.395], [4.767, 5.115, 8.831], [9.349, 10.387, 3.144], [5.467, 8.177, 10.129], [3.611, 5.902, 1.697], [10.485, 8.482, 7.122], [3.411, 9.042, 7.455]], "Zr": [[10.318, 2.918, 3.486], [0.189, 3.392, 10.422], [4.95, 10.247, 1.852], [5.619, 5.109, 4.603], [6.706, 7.161, 6.991], [1.549, 6.108, 5.553], [4.931, 1.172, 9.241], [8.969, 8.463, 0.369], [3.02, 2.152, 1.249], [6.249, 9.865, 5.446], [2.686, 3.525, 4.289], [6.609, 2.259, 3.056], [7.167, 7.818, 3.12], [9.002, 5.169, 5.173], [2.418, 2.982, 7.832], [8.684, 5.831, 9.167], [8.014, 0.957, 0.301], [1.929, 8.994, 1.704], [6.9, 4.653, 0.758], [3.863, 7.977, 4.143], [1.816, 0.114, 4.454], [4.55, 1.51, 5.959], [7.698, 10.368, 8.102], [10.313, 1.232, 6.536]]}}, "run_times": ["melt and quench on the learned potential PET-MAD-S 1.6 (with VASP's single points, to correct its pressure), 6 runs (97 to 102 atoms): 8,695 to 11,865 s each on 4 vCPUs (AMD EPYC).", "r²SCAN+rVV10 relaxation in VASP, 6 runs (97 to 102 atoms): 365 to 1,130 s each on 16 vCPUs (AMD EPYC, Intel Xeon).", "r²SCAN response to a field in VASP, 4 runs (97 to 102 atoms): 2,381 to 4,067 s each on 16 vCPUs (AMD EPYC).", "r²SCAN+rVV10 force constants in VASP, 4 runs (97 to 102 atoms): 659 to 855 s each on 16 vCPUs (AMD EPYC, Intel Xeon).", "r²SCAN+rVV10 elastic constants in VASP, 6 runs (97 to 102 atoms): 1,037 to 2,238 s each on 16 vCPUs (AMD EPYC, Intel Xeon).", "HSE06 levels in VASP, 4 runs (97 to 102 atoms): 255 to 576 s each on 16 vCPUs (AMD EPYC, Intel Xeon).", "r²SCAN optical spectrum in VASP, 4 runs (97 to 102 atoms): 814 to 1,488 s each on 16 vCPUs (AMD EPYC, Intel Xeon)."]}